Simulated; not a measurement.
{"formula": "YNiSb", "space_group": "F-43m", "property": "second-order optical susceptibility", "method": {"name": "r²SCAN perturbation theory to third order, for the electrons at low frequency with the ions held", "program": "The DFT code, with our own scripts for the figures over directions", "known_error": "In our tests on CdTe, ZnGeP₂, GaAs and ZnO, whose gaps in r²SCAN are under 1.5 eV, the largest entries were 1.2, 1.2, 1.35 and 3.2 times those measured with infrared light (ZnO's by Zu et al., arXiv:2304.14532), and a smaller entry was far rougher."}, "notes": ["The response has local fields but no excitons, and keeps r²SCAN's own gap, which is about 0.4 eV on its k-mesh, though a mesh can miss the band edges.", "d is half of χ⁽²⁾, in Voigt's notation with x, y and z along a, b and c. Symmetry, and Kleinman's at low frequency, gives the entries that aren't listed, and all change sign in the inverted crystal.", "A powder's d is Kurtz and Perry's root mean square over orientations, which ignores phase matching. The largest d is a size, without its sign.", "A direction in square brackets is a lattice vector's.", "The values leave out spin–orbit coupling."], "caution": "The crystal's structure or ground state is in some doubt; see the notes after the results.", "structure": {"cell": {"a": 6.33}, "sites": [["Y", "4a", 0, 0, 0], ["Ni", "4c", 0.25, 0.25, 0.25], ["Sb", "4b", 0.5, 0.5, 0.5]], "relaxed_in": "r²SCAN", "starting_structure": "a measured one from the Crystallography Open Database"}, "values": {"powder_d_pm_per_V": 167, "largest_d_with_pump_and_harmonic_polarised_alike_pm_per_V": 229, "light_polarised_for_that_d": "along [111]", "d_pm_per_V": {"d14": -198}, "refractive_index": 4.084, "miller_ratio_pm_per_V": 0.043}, "ground_state": {"method": "r²SCAN", "program": "dft", "energy_above_hull_meV_per_atom": 0, "magnetic_order": "none"}, "notes_on_the_results": {"notes": ["Miller's ratio is the powder's d over the cube of the mean linear susceptibility. The run bounds its own numerical error at 2.35 pm/V in an entry of d.", "The remaining notes are on the crystal's structure and ground state.", "Without spin–orbit coupling, a narrow gap in r²SCAN of a compound of Sb, Te, Hg or Tl can be too wide as well as too narrow."]}, "run_times": {"this_property": ["r²SCAN DFPT Raman tensors and χ⁽²⁾ with their ground state (3 atoms, 5×5×5 k-mesh, 11×11×11 k-mesh for the density and further k-points of its own for the field's response): 28 s on 16 vCPUs (AMD EPYC)."]}}